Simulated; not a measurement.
{"formula": "BaLa2ZnO5", "space_group": "I4/mcm", "property": "point defect", "of": {"defect": "La on Ba's site"}, "method": {"name": "DD-RSH-CAM supercell at one k-point, with the atoms held where r²SCAN left them after a search in PBEsol, and corrected for its size", "program": "VASP 6.6.1, with our DFT code for the band gap and the permittivities, and pydefect 0.10.1 for the correction", "known_error": "This sort of defect wasn't checked systematically, but donors' levels deeper than 0.1 eV were 0.4 eV from measured ones on average, and anion vacancies' 0.2 eV."}, "notes": ["Charges from +1 to −1 were calculated, in a supercell of 72 atoms whose images lie 9.8 Å apart. There, at one mean-value k-point, away from Γ, VASP relaxed eleven defect structures with PBEsol, and then, with r²SCAN, the best at each charge that the defect held. A relaxation stops, often at its first step in the second functional, once it is predicted to gain under 4 meV more in the first or 8 meV in the second, and that gain is counted. One that runs out of steps may have up to 50 meV left. The size correction (after Kumagai and Oba) uses a static permittivity of 25 to 34 by axis.", "VASP then ran DD-RSH-CAM on three of the defect's structures and on the perfect cell, with the atoms held. Those are the states that were stable in r²SCAN or might become so, with any other spin that lay lowest in PBEsol but that neither of the two could hold, and the hybrid hasn't tested any other charge. The valence-band top is the perfect cell's highest level, moved by r²SCAN's step from its k-point to the true top, and the gap of 5.8 eV is DD-RSH-CAM's by our DFT code. DD-RSH-CAM's share of exact exchange falls from 100% at short range to 22% at long range, which is the inverse of the crystal's electronic permittivity, and is half way between at 0.3 Å.", "This La has its usual valence at a charge of +1, so at −1 the last electrons may be trapped on the host's atoms beside it. Only the nearest neighbours are listed, so longer bonds may be left out.", "In our tests on nine oxides of Zn, Cd or main-group metals, DD-RSH-CAM's gap was always wider than the measured one, by 0.7 eV on average. So this gap may be too wide, and levels may lie nearer one edge or both than is given.", "The remaining notes are on the crystal's structure and ground state.", "The gap in r²SCAN is typically 20 to 30% too narrow, by our tests."], "caution": "Some of these results are doubtful; see the notes after them.", "structure": {"cell": {"a": 6.905, "c": 11.588}, "sites": [["Ba", "4a", 0, 0, 0.25], ["La", "8h", 0.1747, 0.6747, 0], ["Zn", "4b", 0, 0.5, 0.25], ["O", "4c", 0, 0, 0], ["O", "16l", 0.1452, 0.6452, 0.3661]], "relaxed_in": "r²SCAN", "starting_structure": "a measured one from the Crystallography Open Database"}, "values": {"host_band_gap_eV": 5.79, "stable_charges": null, "transition_levels": [{"charges": "+1/-1", "above_valence_band_eV": null, "below_conduction_band_eV": null}]}, "ground_state": {"method": "r²SCAN", "program": "our DFT code", "energy_above_hull_meV_per_atom": 0, "magnetic_order": "none"}, "notes_on_the_results": {"notes": ["The study in r²SCAN has these doubts. At a charge of 0 the electron settles on La, whose empty 4f levels r²SCAN puts too low, so that charge's energy and levels aren't settled. The hybrid ran only on its structures, so a level beside a charge of 0 isn't settled here either.", "As the Fermi level rises through the gap, the defect's charge seems to go from +1 to −1. (+1/−1) isn't settled: at a charge of 0, the study in r²SCAN, with self-interaction taken out, traps its electron, and the hybrid binds it less than that study does, and by under 0.6 eV if at all, on a structure from that study. Whatever that state's energy, the charges +1 and −1 cross 5.55 eV above the valence-band top and 0.23 eV below the conduction-band bottom, so the donor level is at least that deep. The charge of −1 may not be stable at all, since the state at a charge of 0 may lie lower.", "Counting from the valence-band top, the study from r²SCAN's energies, in HSE06's gap of 4.7 eV, has (+1/0) at 4.18 eV. That puts (+1/0) 0.48 eV below HSE06's conduction-band bottom. That study's energy at a charge of 0 isn't plain r²SCAN's, whose self-interaction tends to spread a carrier. The trapped electron's energy is taken from its orbital, as calculated in the same structure without that carrier. Not all of that study's levels are settled.", "At a charge of +1, it has 10 O at 2.53 to 3.16 Å and 4 Zn at 3.43 Å, where Ba had 10 O at 2.90 to 2.97 Å and 4 Zn at 3.45 Å. At a charge of −1, it has 6 O at 2.49 to 2.83 Å and 3 Zn at 3.20 to 3.28 Å, where Ba had 10 O at 2.90 to 2.97 Å and 4 Zn at 3.45 Å (of which 1 Zn is now 3.74 Å away and 4 O are now 3.20 to 3.92 Å away), and lies 0.4 Å off the site.", "With self-interaction taken out, the study in r²SCAN traps an electron 0.48 eV from the conduction-band bottom, at a charge of 0. Methods can differ by half an eV or more on such a carrier, even on one structure.", "Where La has a partly filled d or f shell, its levels are less sure, since its structures and spins come from semilocal functionals, and a hybrid too can misplace such a shell. Much of the conduction-band bottom lies on La, whose 4f levels r²SCAN misplaces, so the defect's levels are less sure than usual. At a charge of −1 the extra electrons spread widely from each of the search's usual starting structures that settled in PBEsol, whose conduction band lies too low. So four distorted starting structures were relaxed again at a k-point where that band lies 0.55 eV higher. The lowest structure that kept those electrons localised was relaxed in r²SCAN at the usual k-point, and kept them there too.", "These further numbers aren't settled. A state at a charge of 0 isn't counted, since a carrier is bound less than in r²SCAN with its self-interaction taken out. If it is counted, then by DD-RSH-CAM's own states, at +1, 0 and −1, (+1/0) lies 0.45 eV inside the conduction band.", "No starting structure put a second electron into the first one's distortion, so a state with two may lie lower than any here, which would deepen its level or add one."]}, "run_times": {"this_property": ["Our DFT code, r²SCAN DFPT permittivity and Born charges with their ground state (18 atoms, 32 k-points, further k-points of its own for the field's response): 14 s on 16 vCPUs (AMD EPYC).", "Our DFT code, RPA@r²SCAN dielectric matrix at one q-point with its ground state (18 atoms, 4 k-points, 1,152 empty bands, 150 eV screening cutoff): 39 s on 16 vCPUs (AMD EPYC).", "Our DFT code, DD-RSH-CAM single point (18 atoms, 16 k-points): 34 s on 16 vCPUs (AMD EPYC).", "Our DFT code, DD-RSH-CAM's screened stand-in single point with band energies (18 atoms, 16 k-points, bands at 1 k-point): 50 s on 16 vCPUs (AMD EPYC).", "Our DFT code, r²SCAN single point (18 atoms, 32 k-points): 10 s on 4 vCPUs (AMD EPYC).", "Our DFT code, HSE06 single point with band energies (18 atoms, 16 k-points, bands at 1 k-point): 37 s on 16 vCPUs (AMD EPYC).", "Our DFT code, r²SCAN single point with band energies (18 atoms, 75 k-points, bands at 4 k-points): 11 s on 4 vCPUs (AMD EPYC).", "Our DFT code, r²SCAN DFPT Γ-point phonons, permittivity and Born charges with their ground state (18 atoms, 32 k-points, further k-points of its own for the field's response): 23 s on 16 vCPUs (AMD EPYC).", "pydefect, finite-size charge corrections, 19 runs: 2 to 5 s each on 4 vCPUs, summing to 50 s.", "Its runs, timed or not, include those on the perfect crystal, and the semilocal search for the defect's structures."]}}